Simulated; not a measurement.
{"formula": "La3CuSiSe7", "space_group": "P6_3", "property": "point defect", "of": {"defect": "N on Se's site", "site": ["Se", "6c", 0.1079, 0.5837, 0.7292]}, "method": {"name": "DD-RSH-CAM supercell at one k-point, with the atoms held where r²SCAN+rVV10 left them after a search in PBEsol, and corrected for its size", "program": "VASP 6.6.1, with our DFT code for the band gap and the permittivities, and pydefect 0.10.1 for the correction", "known_error": "Four deep acceptors' levels were 0.4 to 1.2 eV deeper than measured."}, "notes": ["Only the nearest neighbours are listed, so longer bonds may be left out.", "The remaining notes are on the crystal's structure and ground state.", "r²SCAN+rVV10 puts Cu's and Ag's filled d levels too high, so such a compound's gap is typically 0.6 to 1.1 eV too narrow, and can close."], "caution": "Some of these results are doubtful; see the notes after them.", "structure": {"cell": {"a": 10.713, "c": 6.099}, "sites": [["La", "6c", 0.1281, 0.3565, 0], ["Cu", "2a", 0, 0, 0.4748], ["Si", "2b", "1/3", "2/3", 0.5874], ["Se", "2b", "1/3", "2/3", 0.2191], ["Se", "6c", 0.0899, 0.2516, 0.4855], ["Se", "6c", 0.1079, 0.5837, 0.7292]], "relaxed_in": "r²SCAN+rVV10", "starting_structure": "a calculated one from the Materials Project"}, "values": {"host_band_gap_eV": 2.48, "stable_charges": [1, 0, -1], "further_charges_may_be_stable": true, "transition_levels": [{"charges": "+1/0", "above_valence_band_eV": 0.35, "below_conduction_band_eV": 2.12}, {"charges": "0/-1", "above_valence_band_eV": 0.88, "below_conduction_band_eV": 1.6}]}, "ground_state": {"method": "r²SCAN+rVV10", "program": "our DFT code", "energy_above_hull_meV_per_atom": 0, "magnetic_order": "none"}, "notes_on_the_results": {"notes": ["Charges from +1 to −1 were calculated, in a supercell of 48 atoms whose images lie 10.7 Å apart. There, at one mean-value k-point, away from Γ, VASP relaxed twelve defect structures with PBEsol, and then, with r²SCAN+rVV10, the best at each charge that the defect held. A relaxation stops, often at its first step in the second functional, once it is predicted to gain under 4 meV more in the first or 8 meV in the second, and that gain is counted. One that runs out of steps may have up to 50 meV left. The size correction (after Kumagai and Oba) uses a static permittivity of 14.6 to 15.7 by axis. Of three sites it is on the one that is lowest at a charge of −1, by 0.24 and 1.03 eV in PBEsol. Its other charges were started only there, and on another site its levels may differ.", "VASP then ran DD-RSH-CAM on three of the defect's structures and on the perfect cell, with the atoms held. Those are the states that were stable in r²SCAN or might become so, and the hybrid hasn't tested any other charge. The valence-band top is the perfect cell's highest level, moved by r²SCAN's step from its k-point to the true top, and the gap of 2.5 eV is DD-RSH-CAM's by our DFT code. DD-RSH-CAM's share of exact exchange falls from 100% at short range to 13% at long range, which is the inverse of the crystal's electronic permittivity, and is half way between at 0.4 Å. In our tests DD-RSH-CAM gives Cu₂O its measured gap, but makes those of CuCl, CuBr and CuI 0.5 to 0.8 eV too wide.", "As the Fermi level rises through the gap, the defect's charge goes from +1 to 0, then −1. (+1/0) lies 0.35 eV above the valence-band top and 2.12 eV below the conduction-band bottom. (0/−1) lies 0.88 eV above the valence-band top and 1.60 eV below the conduction-band bottom.", "Counting from the valence-band top, the study from r²SCAN+rVV10's energies, in HSE06's gap of 2.3 eV, has (0/−1) at 0.50 eV. That puts (0/−1) 1.77 eV below HSE06's conduction-band bottom. That study's energy at a charge of 0 isn't plain r²SCAN's, whose self-interaction tends to spread a carrier. The trapped hole's energy is taken from its orbital, as calculated in the same structure without that carrier.", "At a charge of −1, it has 1 Si at 1.68 Å and 2 La at 2.42 to 2.47 Å, where Se had 1 Si at 2.29 Å and 3 La at 3.04 to 3.22 Å (of which 1 La is now 3.87 Å away), and lies 0.7 Å off the site. At a charge of 0, with one unpaired electron and 85% of the atoms' spin on one Cu, it has 1 Si at 1.69 Å and 2 La at 2.41 Å, where Se had 1 Si at 2.29 Å and 3 La at 3.04 to 3.22 Å (of which 1 La is now 3.83 Å away), and lies 0.6 Å off the site. At a charge of +1, it has 1 Si at 1.77 Å, 1 Se at 1.99 Å and 2 La at 2.63 to 2.71 Å, where Se had 1 Si at 2.29 Å and 3 La at 3.04 to 3.22 Å (of which 1 La is now 4.48 Å away), and lies 1.5 Å off the site, and one Se atom has moved 0.7 Å towards the defect's site.", "With self-interaction taken out, the study in r²SCAN traps a hole 0.50 eV from the valence-band top, at a charge of 0. Methods can differ by half an eV or more on such a carrier, even on one structure.", "Much of the conduction-band bottom lies on La, whose 4f levels r²SCAN+rVV10 misplaces, so the defect's levels are less sure than usual.", "No starting structure put a second hole into the first one's distortion, so a state with two may lie lower than any here, which would deepen its level or add one."]}, "run_times": {"this_property": ["Our DFT code, r²SCAN DFPT permittivity and Born charges with their ground state (24 atoms, 45 k-points, further k-points of its own for the field's response): 1.7 min on 16 vCPUs (AMD EPYC).", "Our DFT code, RPA@r²SCAN dielectric matrix at one q-point with its ground state (24 atoms, 2 k-points, 2,529 empty bands, 100 eV screening cutoff): 1.8 min on 16 vCPUs (AMD EPYC).", "Our DFT code, DD-RSH-CAM single point (24 atoms, 36 k-points): 6.8 min on 32 vCPUs (Intel Xeon).", "Our DFT code, DD-RSH-CAM's screened stand-in single point with band energies (24 atoms, 36 k-points, bands at 3 k-points): 7.5 min on 32 vCPUs (AMD EPYC).", "Our DFT code, r²SCAN single point (24 atoms, 36 k-points): 43 s on 4 vCPUs (AMD EPYC).", "Our DFT code, r²SCAN single point (24 atoms, 96 k-points): 17 s on 16 vCPUs (AMD EPYC).", "Our DFT code, r²SCAN single point with band energies, 2 runs (24 atoms, 36 k-points): 35 s (bands at 37 k-points) and 36 s (bands at 27 k-points) on 16 vCPUs (AMD EPYC).", "Our DFT code, HSE06 single point with band energies (24 atoms, 36 k-points, bands at 3 k-points): 6.8 min on 32 vCPUs (AMD EPYC).", "Our DFT code, r²SCAN single point with band energies (24 atoms, 45 k-points, bands at 4 k-points): 44 s on 4 vCPUs (AMD EPYC).", "Our DFT code, r²SCAN DFPT Γ-point phonons, permittivity and Born charges with their ground state (24 atoms, 45 k-points, further k-points of its own for the field's response): 3.4 min on 16 vCPUs (AMD EPYC).", "pydefect, finite-size charge corrections, 20 runs: 2 to 4 s each on 4 vCPUs (AMD EPYC), summing to 52 s.", "Its runs, timed or not, include those on the perfect crystal, and the semilocal search for the defect's structures."]}}